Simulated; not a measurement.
{"material": "Ag(111) on ZrO₂-ended BaZrO₃(001) (cubic perovskite structure)", "family": "metal films on oxides and halides", "design": {"metal": "Ag(111)", "substrate": "BaZrO3(001):ZrO2"}, "interface": "Ag(111) on ZrO₂-ended BaZrO₃(001) (cubic perovskite structure)", "metal_structure": "fcc", "model": "A clean film on a clean face, at 0 K. It is strained to a common cell with at least six of its atoms to a layer, and never to a smaller one or a multiple of that, even where the two lattices match, so it usually meets the face at many different sites. The work of adhesion is the work to part them, or twice the metal's surface energy if that is less. The contact angle follows from it by the Young–Dupré equation.", "method": "r²SCAN+rVV10 with PAW at 450 eV, in the DFT code. The learned potential PET-MAD searched for the face's reconstruction and the film's placing, and DFT relaxed the lowest that it found, with the ceramic's lower half held and the film's outer layers rigid. There is no dipole correction. Each material's crystal and surface energy, and an insulator's band edges, were calculated once beforehand, and aren't among this design's timed runs.", "check_against_measurements": {"summary": "The work of adhesion was compared with published wetting, mostly read at second hand (Harding 1970, Ogino 1973, Li 1992, Gladkikh 2015, and others). Nearly all is of liquid drops, whose works were divided by 0.78, the median ratio of the liquids' measured tensions to the calculated surface energies. On 46 pairs, changes were 0.73 J/m² off, against 0.84 for predicting none, but changes of substrate alone were no better than predicting none, and Fe, Co and Ni on silica came out about 1 J/m² too low. So the least change is supported only for a change of metal. A single contact angle, fitted to all pairs, does better, at 0.60. Pairs that reacted in the laboratory were left out, though some are allowed here, such as Ti on MgO. The angle was not scored, and the height and the barrier are unchecked. Three pairs that were found later, on Y₂O₃ and BaTiO₃, were missed by 0.4 to 0.6 J/m², and leave those figures nearly as they are. Only 16 of the listed crystals were compared, so the rest are unchecked, as are films of Sb, Bi and compounds.", "properties": {"work of adhesion": {"bar": "missed, with an error in a change of 0.73 J/m² where at most 0.45 was allowed, and 73% of signs right where 80% were needed", "least_change_taken_as_resolved": "0.8 J/m²"}}, "failed": {"a work of adhesion's change between two substrates": "an error in a change of 0.68 J/m², against a bar of 0.45 and 0.60 for predicting no change"}}, "work_of_adhesion_J_per_m2": 0.82, "work_to_part_J_per_m2": 0.82, "work_to_part_before_sides_relax_J_per_m2": 0.88, "work_to_part_by_PET_MAD_J_per_m2": 0.52, "given_back_as_sides_relax_J_per_m2": {"film": 0.04, "ceramic": 0.03}, "contact_angle_degrees": 110, "metal_surface_energy_J_per_m2": 1.24, "ceramic_surface_energy_mean_of_both_faces_J_per_m2": 1.36, "first_layer_above_highest_ceramic_atom_angstrom": 2.64, "first_layer_to_nearest_ceramic_atom": {"Ag–Ba": {"least_angstrom": 4.67, "mean_angstrom": 4.99, "film_atoms": 12, "film_atoms_near_the_least": 7, "near_means_within_angstrom": 0.35}, "Ag–O": {"least_angstrom": 2.54, "mean_angstrom": 2.97, "film_atoms": 12, "film_atoms_near_the_least": 4, "near_means_within_angstrom": 0.35}, "Ag–Zr": {"least_angstrom": 2.98, "mean_angstrom": 3.24, "film_atoms": 12, "film_atoms_near_the_least": 8, "near_means_within_angstrom": 0.35}}, "in_the_top_angstrom_of_a_cell_of_the_bare_face": "2 O and 1 Zr", "area_angstrom2": 87.9, "film_principal_strains": [0.0289, -0.0099], "angle_as_laid_between_film_shortest_in_plane_bond_and_face_shortest_repeat_degrees": 14.0, "k_mesh": [4, 2, 1], "electron_barrier_with_HSE06_edges_eV": 1.8, "ceramic_HSE06_gap_on_its_mesh_eV": 4.71, "barrier_range_over_the_middle_atoms_eV": 0.57, "barrier_definition": "The bulk's HSE06 conduction edge, lined up on the electrostatic potential at the slab's middle atoms, less the slab's r²SCAN+rVV10 Fermi level. The range is the span of those atoms' line-ups. That span is between single sites of a thin, relaxed slab, and isn't the mean's error. In 173 test designs the innermost atoms alone moved the mean by at most about 0.25 eV.", "bulk_HSE06_and_r2SCAN_edges_seconds_on_16_CPUs": 10, "structure_relaxed_by_PET_MAD": {"cell_angstrom": [[4.193, 4.193, 0.0], [-12.58, 8.387, 0.0], [0.0, 0.0, 27.099]], "elements": ["Ba", "Ba", "Ba", "Ba", "Ba", "O", "O", "O", "O", "O", "Zr", "Zr", "Zr", "Zr", "Zr", "O", "O", "O", "O", "O", "O", "O", "O", "O", "O", "Ba", "Ba", "Ba", "Ba", "Ba", "O", "O", "O", "O", "O", "Zr", "Zr", "Zr", "Zr", "Zr", "O", "O", "O", "O", "O", "O", "O", "O", "O", "O", "Ag", "Ag", "Ag", "Ag", "Ag", "Ag", "Ag", "Ag", "Ag", "Ag", "Ag", "Ag", "Ag", "Ag", "Ag", "Ag", "Ag", "Ag", "Ag", "Ag", "Ag", "Ag", "Ag", "Ag", "Ag", "Ag", "Ag", "Ag", "Ag", "Ag", "Ag", "Ag", "Ag", "Ag", "Ag", "Ag", "Ag", "Ag", "Ag", "Ag", "Ag", "Ag", "Ag", "Ag", "Ag", "Ag", "Ag", "Ag"], "positions_angstrom": [[-8.388, 8.383, 5.616], [-4.195, 4.19, 5.616], [-4.195, 8.383, 5.616], [-8.388, 12.576, 5.616], [-0.001, 4.19, 5.616], [-6.288, 10.487, 5.5], [-2.095, 6.294, 5.5], [-6.288, 6.294, 5.5], [2.098, 2.1, 5.5], [-2.095, 2.1, 5.5], [-6.29, 10.483, 7.541], [-2.097, 6.29, 7.541], [-6.29, 6.29, 7.541], [2.097, 2.097, 7.541], [-2.097, 2.097, 7.541], [-8.387, 10.483, 7.541], [-4.193, 6.29, 7.541], [-8.387, 6.29, 7.541], [-0.0, 2.097, 7.541], [0.0, 6.29, 7.541], [-6.29, 8.387, 7.541], [-2.097, 4.193, 7.541], [-6.29, 4.193, 7.541], [-10.483, 8.387, 7.541], [2.097, 4.193, 7.541], [-8.39, 8.391, 9.773], [-4.19, 4.199, 9.764], [-4.191, 8.377, 9.767], [0.003, 0.001, 9.772], [-0.01, 4.194, 9.765], [-6.337, 10.513, 9.725], [-2.128, 6.277, 9.725], [-6.254, 6.3, 9.708], [2.127, 2.049, 9.729], [-2.074, 2.125, 9.703], [-6.282, 10.48, 11.735], [-2.091, 6.298, 11.742], [-6.3, 6.284, 11.715], [-10.488, 10.495, 11.74], [-2.108, 2.092, 11.711], [-8.376, 10.536, 11.792], [-4.195, 6.324, 11.743], [-8.391, 6.256, 11.622], [-0.004, 2.054, 11.698], [0.005, 6.295, 11.631], [-6.34, 8.381, 11.691], [-2.082, 4.19, 11.716], [-6.274, 4.2, 11.663], [-10.424, 8.393, 11.789], [2.072, 4.19, 11.617], [3.847, 5.171, 14.446], [-3.881, 14.876, 14.435], [1.034, 5.814, 14.604], [5.941, 7.248, 14.626], [-5.953, 12.765, 14.421], [-2.42, 9.264, 14.571], [2.476, 10.708, 14.718], [3.13, 7.948, 14.476], [-5.182, 10.001, 14.581], [-0.298, 11.36, 14.451], [0.362, 8.594, 14.445], [-3.07, 12.108, 14.456], [4.337, 6.7, 16.888], [-7.527, 12.294, 16.814], [1.558, 7.429, 16.881], [2.286, 4.628, 16.914], [-5.43, 14.378, 16.861], [-1.945, 10.925, 16.859], [-1.215, 8.133, 16.939], [3.665, 9.476, 16.948], [-4.724, 11.625, 16.859], [-4.035, 8.786, 16.901], [0.825, 10.196, 16.908], [-2.649, 13.714, 16.856], [4.855, 8.301, 19.246], [5.554, 5.505, 19.246], [2.059, 9.0, 19.246], [2.758, 6.204, 19.246], [3.457, 3.409, 19.246], [-1.435, 12.494, 19.246], [-0.736, 9.699, 19.246], [-0.037, 6.903, 19.246], [-4.231, 13.193, 19.246], [-3.532, 10.398, 19.246], [-2.833, 7.602, 19.246], [-6.327, 11.096, 19.246], [3.923, 5.04, 21.599], [-3.765, 14.824, 21.599], [1.128, 5.738, 21.599], [6.02, 7.136, 21.599], [-5.861, 12.727, 21.599], [-2.367, 9.233, 21.599], [2.525, 10.63, 21.599], [3.224, 7.835, 21.599], [-5.162, 9.932, 21.599], [-0.27, 11.329, 21.599], [0.429, 8.534, 21.599], [-3.066, 12.028, 21.599]]}, "structure_relaxed_by_DFT": {"cell_angstrom": [[4.193, 4.193, 0.0], [-12.58, 8.387, 0.0], [0.0, 0.0, 27.099]], "elements": ["Ba", "Ba", "Ba", "Ba", "Ba", "O", "O", "O", "O", "O", "Zr", "Zr", "Zr", "Zr", "Zr", "O", "O", "O", "O", "O", "O", "O", "O", "O", "O", "Ba", "Ba", "Ba", "Ba", "Ba", "O", "O", "O", "O", "O", "Zr", "Zr", "Zr", "Zr", "Zr", "O", "O", "O", "O", "O", "O", "O", "O", "O", "O", "Ag", "Ag", "Ag", "Ag", "Ag", "Ag", "Ag", "Ag", "Ag", "Ag", "Ag", "Ag", "Ag", "Ag", "Ag", "Ag", "Ag", "Ag", "Ag", "Ag", "Ag", "Ag", "Ag", "Ag", "Ag", "Ag", "Ag", "Ag", "Ag", "Ag", "Ag", "Ag", "Ag", "Ag", "Ag", "Ag", "Ag", "Ag", "Ag", "Ag", "Ag", "Ag", "Ag", "Ag", "Ag", "Ag", "Ag", "Ag"], "positions_angstrom": [[-8.388, 8.383, 5.616], [-4.195, 4.19, 5.616], [-4.195, 8.383, 5.616], [-8.388, 12.576, 5.616], [-0.001, 4.19, 5.616], [-6.288, 10.487, 5.5], [-2.095, 6.294, 5.5], [-6.288, 6.294, 5.5], [2.098, 2.1, 5.5], [-2.095, 2.1, 5.5], [-6.29, 10.483, 7.541], [-2.097, 6.29, 7.541], [-6.29, 6.29, 7.541], [2.097, 2.097, 7.541], [-2.097, 2.097, 7.541], [-8.387, 10.483, 7.541], [-4.193, 6.29, 7.541], [-8.387, 6.29, 7.541], [0.0, 2.097, 7.541], [0.0, 6.29, 7.541], [-6.29, 8.387, 7.541], [-2.097, 4.193, 7.541], [-6.29, 4.193, 7.541], [-10.483, 8.387, 7.541], [2.097, 4.193, 7.541], [-8.389, 8.389, 9.771], [-4.189, 4.198, 9.764], [-4.188, 8.374, 9.767], [0.001, 0.0, 9.77], [-0.013, 4.197, 9.765], [-6.342, 10.526, 9.719], [-2.131, 6.272, 9.715], [-6.254, 6.302, 9.7], [2.135, 2.04, 9.72], [-2.078, 2.129, 9.697], [-6.278, 10.477, 11.715], [-2.088, 6.298, 11.72], [-6.295, 6.286, 11.698], [-10.489, 10.497, 11.717], [-2.103, 2.092, 11.695], [-8.377, 10.54, 11.819], [-4.196, 6.327, 11.766], [-8.392, 6.26, 11.642], [-0.0, 2.047, 11.708], [0.004, 6.298, 11.65], [-6.343, 8.388, 11.693], [-2.077, 4.192, 11.733], [-6.277, 4.202, 11.664], [-10.423, 8.396, 11.816], [2.071, 4.189, 11.624], [3.807, 5.177, 14.391], [-3.919, 14.878, 14.351], [0.994, 5.823, 14.542], [5.904, 7.27, 14.569], [-5.988, 12.763, 14.343], [-2.454, 9.262, 14.524], [2.446, 10.714, 14.668], [3.096, 7.948, 14.411], [-5.214, 9.994, 14.543], [-0.334, 11.366, 14.383], [0.334, 8.607, 14.414], [-3.115, 12.103, 14.401], [4.326, 6.693, 16.791], [-7.544, 12.288, 16.713], [1.547, 7.429, 16.784], [2.281, 4.623, 16.813], [-5.442, 14.369, 16.748], [-1.958, 10.929, 16.758], [-1.221, 8.131, 16.841], [3.662, 9.462, 16.84], [-4.739, 11.624, 16.768], [-4.048, 8.78, 16.806], [0.808, 10.196, 16.812], [-2.672, 13.711, 16.761], [4.876, 8.293, 19.111], [5.575, 5.498, 19.111], [2.081, 8.992, 19.111], [2.78, 6.197, 19.111], [3.479, 3.401, 19.111], [-1.413, 12.487, 19.111], [-0.715, 9.691, 19.111], [-0.016, 6.896, 19.111], [-4.209, 13.186, 19.111], [-3.51, 10.39, 19.111], [-2.811, 7.594, 19.111], [-6.306, 11.089, 19.111], [3.945, 5.032, 21.464], [-3.743, 14.816, 21.464], [1.149, 5.731, 21.464], [6.041, 7.129, 21.464], [-5.84, 12.72, 21.464], [-2.345, 9.225, 21.464], [2.547, 10.623, 21.464], [3.246, 7.828, 21.464], [-5.141, 9.924, 21.464], [-0.249, 11.322, 21.464], [0.45, 8.526, 21.464], [-3.044, 12.021, 21.464]]}, "run_times": ["search of a film's placings with PET-MAD (98 atoms): 42 s on 16 vCPUs (AMD EPYC).", "r²SCAN+rVV10 relaxation of a slab, 5 runs (48 to 98 atoms): 46 to 212 s each on 16 vCPUs (AMD EPYC).", "r²SCAN+rVV10 levels of a slab (98 atoms): 141 s on 16 vCPUs (AMD EPYC)."]}